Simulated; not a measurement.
{"formula": "Sr4InAl3", "space_group": "Pmm2", "property": "optical response and colour of a metal", "method": {"name": "r²SCAN", "program": "dft", "known_error": "In our tests on 21 metals, its reflectance near 633 nm missed the measured one by 4 percentage points in the median, but by 19 to 28 in copper, TiN and AuAl₂, and in an earlier test by 38 in VN."}, "notes": ["The spectrum is that of independent particles, without local fields or spin–orbit coupling. The free electrons' damping isn't calculated, but taken as 0.1 eV. The transitions between bands are smeared by 0.1 eV, and their lifetimes, which would smooth peaks and dips, are left out.", "A reflectance is a flat surface's at normal incidence, and the colour is that of its mirror reflection in daylight. They and ε are means over polarisations. The film is free-standing and has that mean ε, and the sunlight is AM1.5G. The sphere is far smaller than the wavelength, and a value for a range is a mean over photon energy.", "The lowest plasmon is taken as the first energy at which ε₁ rises through zero with an ε₂ under 2, or under 5 if that zero is sharp. The strongest peak of energy loss can lie far higher. Over 8 eV ε₁ often grazes zero, so the plasmon can be many eV wide, and another zero could have counted. Its energy hasn't been tested against measurement."], "structure": {"cell": {"a": 4.912, "b": 4.612, "c": 12.201}, "sites": [["Sr", "1a", 0, 0, 0], ["Sr", "1b", 0, 0.5, 0.2821], ["Sr", "1c", 0.5, 0, 0.4957], ["Sr", "1d", 0.5, 0.5, 0.7837], ["In", "1a", 0, 0, 0.7042], ["Al", "1b", 0, 0.5, 0.5767], ["Al", "1c", 0.5, 0, 0.1956], ["Al", "1d", 0.5, 0.5, 0.0855]], "relaxed_in": "r²SCAN", "starting_structure": "a calculated one from the Alexandria database"}, "values": {"unscreened_plasma_energy_of_free_electrons_eV": 2.77, "least_unscreened_plasma_energy_over_polarisations_eV": 1.7, "polarisation_of_plasmon_and_onset": "along b", "lowest_plasmon_eV": 10.05, "interband_onset_eV": null, "reflectance_percent": {"450 nm": 42, "550 nm": 46, "633 nm": 46, "650 nm": 47}, "permittivity_at_633_nm": {"ε1": -1.2, "ε2": 11}, "interband_ε2": {"0.5 eV": 24, "0.75 eV": 15, "1 eV": 20, "1.25 eV": 21, "1.5 eV": 16, "2 eV": 11, "3 eV": 6.3, "5 eV": 4.5}, "plasmonic_quality_−ε1/ε2_at_633_nm": 0.11, "colour_CIELAB": {"L*": 73, "a*": 0, "b*": 3, "C*": 3}, "sunlight_absorbed_by_an_opaque_piece_percent": 51, "daylight_through_a_10_nm_film_percent": 39, "width_of_hyperbolic_range_eV": 0.0, "absorption_of_a_small_sphere_in_water_um2_per_um3": {"400 to 700 nm": 26, "700 to 1350 nm": 8.3}, "mean_interband_ε2_from_800_to_2500_nm": 19}, "ground_state": {"method": "r²SCAN", "program": "dft", "energy_above_hull_meV_per_atom": 60, "magnetic_order": "none"}, "notes_on_the_results": {"notes": ["The free electrons' plasma energy is 2.77 eV (3.1 along a, 3.3 along b and 1.7 along c). The plasmon is given for light polarised along b, where the crystal conducts best. That polarisation's ε₁ first rises through zero at 0.71 eV, but with an ε₂ of 19 that is too damped to count as a plasmon. The lowest zero that is sharp, or has little loss, is the plasmon at 10.05 eV.", "Up to 8 eV, the mean ε₂ of the transitions between bands has a local peak of 21 at 1.2 eV. For light polarised along b, the ε₂ of the transitions between bands is already over 1 at 0.3 eV, the lowest energy that is looked at, so no onset is given. A clear window, in which it stays under 1 just above the plasmon, is looked for only where the plasmon lies under 5 eV.", "At 633 nm, by axis, ε is 3.6 + 9.3i along a, −2.6 + 9.3i along b and −4.5 + 14i along c. Depending on the polarisation, it reflects 36% along a, 48% along b and 55% along c, a contrast of 20 points by the unrounded values.", "The absorption of a small sphere of it in water has no strong, clear peak between 0.5 and 5 eV, but rises to 111 μm² per μm³ by 5 eV. The sphere's plasmon needs ε₁ near −3.5 and a small ε₂.", "From 0.71 eV to 2.45 eV, ε₁ is negative for one polarisation and positive for another, and that is the widest of several such stretches. But to count as hyperbolic it has to be larger in size than ε₂ in both, and no such range is 0.05 eV wide. Within that stretch it comes nearest at 0.85 eV, where ε is −6.9 + 12i along a, 11 + 25i along b and 6.9 + 13i along c."]}, "run_times": {"this_property": ["r²SCAN single point with independent-particle optics (8 atoms, 240 k-points, 120-point k-mesh for the optics, 127 bands, k·p interpolation between the k-points): 83 s on 4 vCPUs (AMD EPYC)."]}}